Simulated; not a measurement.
{"formula": "Cu2NiGeSe4", "space_group": "C2", "property": "magnetic ground state among collinear orders", "method": {"name": "r²SCAN", "program": "dft", "known_error": "On metals of V to Ni other than oxides and halides in our tests, it told rightly whether a magnet has a net moment or is an antiferromagnet in 82 of 96, made strong magnets' net moments 14% too large on average, and gave moments to 13 of 22 that have no magnetic order. Its competing phases and elements may have used any of our builds. Put on one zero, their energies agreed within 0.13 meV per atom in nine of ten, but about one magnetic run in fifty ended in another state."}, "notes": ["The moments are spins alone, and a site's is that within a sphere whose radius is about 0.4 of its atom's shortest bond.", "A label such as Cu2 counts that element's sites, in the structure's order.", "Plain r²SCAN's moments in the antiferromagnetic metals that we tested were about right where the measured ones are large, but 1 to 2 μB too high where those are about 2 μB or less. Plain r²SCAN also gives moments, small or large, to many metals that have no magnetic order."], "caution": "Some of these results are doubtful; see the notes after them.", "values": {"magnetic_order": "antiferromagnetic", "kind_of_order_is_decided_in_this_method": true, "net_moment_μB_per_formula_unit": 0.0, "site_moments_μB": {"Cu2": [0.03, -0.03], "Ni": [1.18, -1.18], "Se3": [0.05, -0.05], "Se2": [0.04, -0.04], "Se4": [0.03, -0.03], "Se1": [0.06, -0.06]}, "list_of_orders_from_another_structure_or_filling": [{"order": "the ground state's order (spins opposed in 1/4 of the Ni–Ni pairs at 5.56 Å and 3/4 at 6.70 Å)", "energy_meV_per_magnetic_atom": -43}, {"order": "spins opposed in all of the Ni–Ni pairs at 5.56 Å and half at 6.70 Å", "energy_meV_per_magnetic_atom": -36}, {"order": "spins opposed in none of the Ni–Ni pairs at 5.56 Å and all at 6.70 Å", "energy_meV_per_magnetic_atom": -32}, {"order": "spins opposed in half of the Ni–Ni pairs at 5.56 Å and 3/4 at 6.70 Å", "energy_meV_per_magnetic_atom": -31}, {"order": "parallel spins", "energy_meV_per_magnetic_atom": 0}]}, "structure": {"cell": {"a": 12.202, "b": 5.554, "c": 11.125, "beta": 116.73}, "sites": [["Cu", "4c", 0.2492, 0, 0.1273], ["Cu", "4c", 0.2493, 0.4982, 0.3752], ["Ni", "4c", 0.012, 0.0039, 0.7569], ["Ge", "2a", 0, 0.5159, 0], ["Ge", "2b", 0, 0.4862, 0.5], ["Se", "4c", 0.1254, 0.2358, 0.4334], ["Se", "4c", 0.1247, 0.7453, 0.6851], ["Se", "4c", 0.125, 0.7587, 0.1941], ["Se", "4c", 0.1284, 0.2589, 0.9431]], "relaxed_in": "r²SCAN", "starting_structure": "a calculated one from the Alexandria database"}, "ground_state": {"method": "r²SCAN", "program": "dft", "energy_above_hull_meV_per_atom": 30}, "notes_on_the_results": {"notes": ["By their coarse meshes of k-points, the list's energies can be several meV off.", "The runs in the list of orders had another structure, spin state or filling of the orbitals than the ground state, so their energies don't measure the coupling of its spins.", "The crystal's relaxation began in space group I-42m with 8 atoms in the primitive cell, and didn't keep that symmetry.", "Spins are parallel out to 5.55 Å, and opposed in all of the Ni–Ni pairs at 5.59 Å and in all at 6.51 Å.", "This is the lowest state found from ten collinear starts. The list's distances and energies, per Ni, are from rougher runs with fewer k-points, on the structure to which parallel spins first relaxed. With the two compared states relaxed and with the full k-points, this state lies 22 meV per Ni below parallel spins. The list leaves out further states, from −28 up.", "Parallel spins gain 72 meV per Ni on leaving the crystal's symmetry, under which the electrons share a degenerate level's orbitals equally. That comes from filling some of those orbitals rather than others, together with the distortion, and mostly from the filling if the atoms hardly move. The comparison of the orders allows for it.", "The ground state's bands, in r²SCAN, touch or overlap only slightly, and that functional can close a real gap."]}}